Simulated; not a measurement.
{"formula": "C8H14CaCl2N6O4", "space_group": "P-1", "property": "Bader charges", "method": {"name": "r²SCAN+rVV10, with Bader's analysis of the density", "program": "our DFT code", "known_error": "In our tests on over 100 crystals, our DFT code's and VASP's mean charges of an element differed by 0.01 e in the median, and by about 0.3 e at most, in perchlorates, where our DFT code's match a calculation with all the electrons."}, "notes": ["Sites are numbered by element in the order of the structure's list, and are given only where an element's atoms differ by 0.05 e or more.", "A Bader charge is not an oxidation state: in a salt it's usually smaller, and in an alloy it also counts how the atoms share the space.", "Our own script averages the atoms' charges, and gives any maximum of the density on a bond between two like atoms of a non-metal or metalloid to those atoms.", "The remaining notes are on the crystal's structure and ground state.", "In a crystal of molecules, the gap in r²SCAN+rVV10 was typically 35 to 45% narrower than by G₀W₀ in our tests."], "values": {"mean_charges_e": {"Ca": 1.67, "C": 0.9, "O": -1.29, "N": -1.33, "H": 0.42, "Cl": -0.77}, "charges_of_unlike_sites_e": {"C1": 1.95, "C2": 1.94, "C3": 0.44, "C4": 0.04, "C5": 1.16, "C6": 0.47, "C7": 1.16, "C8": 0.03, "N1": -1.34, "N2": -1.3, "N3": -1.36, "N4": -1.37, "N5": -1.31, "N6": -1.31, "H1": 0.61, "H2": 0.61, "H3": 0.61, "H4": 0.61, "H5": 0.49, "H6": 0.47, "H7": 0.47, "H8": 0.11, "H9": 0.14, "H10": 0.14, "H11": 0.53, "H12": 0.47, "H13": 0.1, "H14": 0.48}, "mean_basin_volumes_Å3": {"Ca": 12.2, "C": 7.9, "O": 18.3, "N": 15.7, "H": 3.6, "Cl": 34.7}}, "structure": {"cell": {"a": 9.283, "b": 9.521, "c": 9.548, "alpha": 85.53, "beta": 90.58, "gamma": 62.7}, "sites": [["Ca", "2i", 0.0144, 0.1867, 0.3856], ["C", "2i", 0.2918, 0.8886, 0.4958], ["C", "2i", 0.3317, 0.5048, 0.7703], ["C", "2i", 0.3735, 0.3061, 0.9556], ["C", "2i", 0.4031, 0.2072, 0.6003], ["C", "2i", 0.4151, 0.6342, 0.1158], ["C", "2i", 0.4338, 0.3049, 0.5083], ["C", "2i", 0.4646, 0.9431, 0.3545], ["C", "2i", 0.4684, 0.7279, 0.0286], ["O", "2i", 0.0119, 0.7019, 0.4003], ["O", "2i", -0.0113, 0.1135, 0.1595], ["O", "2i", 0.1534, 0.9329, 0.5444], ["O", "2i", 0.2374, 0.6039, 0.6749], ["N", "2i", 0.2737, 0.4237, 0.8589], ["N", "2i", 0.263, 0.6556, 0.1007], ["N", "2i", 0.3159, 0.9875, 0.4026], ["N", "2i", 0.4152, 0.7415, 0.5374], ["N", "2i", 0.4865, 0.4766, 0.7846], ["N", "2i", 0.4844, 0.0469, 0.2653], ["H", "2i", 0.0349, 0.2307, 0.6879], ["H", "2i", 0.0501, 0.9656, 0.8501], ["H", "2i", 0.0506, 0.5943, 0.3727], ["H", "2i", 0.0619, 0.1024, 0.0834], ["H", "2i", 0.1541, 0.4518, 0.8453], ["H", "2i", 0.1864, 0.731, 0.0221], ["H", "2i", 0.229, 0.5823, 0.1573], ["H", "2i", 0.2825, 0.2406, 0.6355], ["H", "2i", 0.318, 0.2443, 1.0151], ["H", "2i", 0.3427, 0.4216, 0.4669], ["H", "2i", 0.3879, 0.6693, 0.6054], ["H", "2i", 0.3891, 0.1564, 0.2434], ["H", "2i", 0.3847, 0.8225, 0.9541], ["H", "2i", 0.4072, 0.9846, 0.7787], ["Cl", "2i", 0.1234, 0.3911, 0.2471], ["Cl", "2i", 0.16, 0.1107, 0.881]], "relaxed_in": "r²SCAN+rVV10", "starting_structure": "a measured one from the Crystallography Open Database"}, "ground_state": {"method": "r²SCAN+rVV10", "program": "our DFT code", "energy_above_hull_meV_per_atom": 106, "magnetic_order": "none"}, "notes_on_the_results": {"notes": ["The basins leave out 3% of the cell, where the density is under 0.001 electrons per bohr³.", "The remaining notes are on the crystal's structure and ground state.", "Its volume ends 5% smaller than in the measured structure from which it began. The calculation leaves out thermal and zero-point expansion."]}, "run_times": {"this_property": ["Our DFT code, r²SCAN+rVV10 single point with Bader charges (70 atoms, 60 k-points): 46 s on 16 vCPUs (AMD EPYC)."]}}